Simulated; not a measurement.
{"formula": "NaLi2AsF6", "space_group": "R3", "property": "effective masses", "method": {"name": "r²SCAN without spin–orbit coupling or phonons, as the bare bands' conductivity masses, averaged over each edge's carriers at 300 K", "program": "The DFT code and BoltzTraP2 26.3.1", "known_error": "We have no test on bands as narrow as its holes', whose masses depend strongly on the functional, and whose real carriers often hop as small polarons, while in our tests the electrons' masses of 12 semiconductors were 8% off HSE06's."}, "notes": ["A carrier's mass is the harmonic mean over directions.", "The distance to the next band is the least at one k-point, among the states within 0.1 eV of the edge.", "Coordinates of k are in the reciprocal axes of the conventional cell.", "The remaining notes are on the crystal's structure and ground state.", "The gap of a halide in r²SCAN is typically 25 to 35% too narrow, by our tests."], "structure": {"cell": {"a": 5.428, "c": 13.611}, "sites": [["Na", "3a", 0, 0, 0], ["Li", "3a", 0, 0, 0.1983], ["Li", "3a", 0, 0, 0.7406], ["As", "3a", 0, 0, 0.5158], ["F", "9b", 0.0631, 0.343, 0.7896], ["F", "9b", 0.0882, 0.7019, 0.2705]], "relaxed_in": "r²SCAN", "starting_structure": "a calculated one from the Alexandria database"}, "values": {"electron_mass_mₑ": 1.6, "electron_masses_by_direction_mₑ": {"in the ab plane": 1.6, "along c": 1.7}, "electron_density_of_states_mass_mₑ": 3.9, "effective_density_of_conduction_states_at_300_K_per_cm3": 1.9e+20, "conduction_bottom_at": "zone-boundary point k = (0.5, 0, 0.5)", "distance_to_the_next_conduction_band_eV": 0.55, "hole_mass_mₑ": 9.1, "hole_masses_by_direction_mₑ": {"in the ab plane": 13, "along c": 5.6}, "hole_density_of_states_mass_mₑ": 17, "effective_density_of_valence_states_at_300_K_per_cm3": 1.7e+21, "valence_top_at": "near k = (0, 0.24, 1.49)", "distance_to_the_next_valence_band_eV": 1.6}, "ground_state": {"method": "r²SCAN", "program": "dft", "energy_above_hull_meV_per_atom": 66, "magnetic_order": "none"}, "run_times": {"this_property": ["r²SCAN single point with band energies, 2 runs (10 atoms, 98 k-points): 9 s (bands at 1 k-point) and 21 s (bands at 78 k-points) on 4 vCPUs (Intel Xeon).", "r²SCAN single point with band energies, 4 runs (10 atoms, 98 k-points): from 11 s (bands at 258 k-points) to 17 s (bands at 320 k-points) on 16 vCPUs (Intel Xeon), summing to 55 s.", "BoltzTraP2, band interpolation and Boltzmann transport (10 atoms, 3 bands, 589 irreducible k-points): 9 s on 4 vCPUs (AMD EPYC).", "Together these used 17 vCPU-minutes."]}}